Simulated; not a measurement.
{"material": "amorphous Bi₅₈Al₃₄Nb₈ oxide", "family": "optical oxide films and glasses", "design": {"base": "Bi", "second": "Nb", "second_percent": 8, "third": "Al", "third_percent": 34, "fourth": null, "fourth_percent": 0}, "nominal_atomic_percent": {"Al": 13.18, "Bi": 22.48, "Nb": 3.1, "O": 61.24}, "method": "The learned potential PET-MAD-S 1.6 cooled 6 melts of about 98 atoms (starting temperature 3700 to 3900 K) at 82 to 86 K/ps, with its pressure corrected to DFT's, to 45% of their starting temperature, and then to 300 K in a few ps. r²SCAN+rVV10 then relaxed each glass's atoms and volume at 0 K. Springs kept the hot anions from pairing. So fast a quench leaves more disorder than a real glass has, and the composition may really crystallise or unmix. VASP then calculated the cells in r²SCAN+rVV10 at one k-point, without spin. A cell counts as relaxed if no force is over 0.15 eV/Å. A learned potential proposes how the ions follow a strain or a field, and directions in which it slides are pinned. That can leave one cell's modulus a fifth too high. The moduli are Voigt's averages, an upper bound. Neighbours are counted within 1.32 times the cation's usual distance to its three nearest anions, and their means are over the cations. The mean bond length averages each kind of bond's median. The formation energy is from the elements' crystals and molecules, whose runs had their own cutoff and k-meshes, with no correction. The electrons' responses are plain r²SCAN's. ε∞ and the Born charges are from our DFT code, by perturbation theory on a 3×3×3 mesh, and the ions' part of κ from its r²SCAN+rVV10 forces at one k-point. For the charges and the ions' part, our DFT code first relaxed each cell's atoms and volume again, in r²SCAN+rVV10. ε∞, the other values and any relaxed structure shown are of the cells as VASP had relaxed them. The spectrum is VASP's, of independent electrons on a 2×2×2 mesh, with the empty bands raised by HSE06's shift. Tauc's line is fitted where α is 30,000 to 200,000 per cm, and no gap is given where it ends well below the cells' lowest transitions. The index is at 633 nm, from our DFT code's ε∞, with that spectrum's dispersion.", "check_against_measurements": {"summary": "Against measurements on dense films and bulk glasses of oxides and oxynitrides, this method's mean error, and its root-mean-square error in a change, were: density 1% low and 5% (45 cases); Young's modulus 18% low and 21% (29 cases); index 1% high and 3% (34 cases); dielectric constant κ 3% low and 37% (76 cases); Tauc gap 13% low and 23% (31 cases, and 1 with no value). Over amorphous materials of all sorts, they were 1% high and 2% for 50 bond lengths, and 1% high and 13% for 53 coordination numbers. No formation energy or thermal conductivity was compared. Those cases had ε∞, the Born charges and the forces from VASP, so the index and κ with our DFT code's haven't been compared with measurements.", "properties": {"density": {"bar": "met", "least_change_taken_as_resolved": "12%"}, "Young's modulus": {"bar": "missed, with an error in a change of 21% (23% among films), against a bar of 11% and 64% for predicting no change", "least_change_taken_as_resolved": "26%"}, "refractive index": {"bar": "missed, with an error in a change of 4.1% among films, against a bar of 3.5% and 19% for predicting no change", "least_change_taken_as_resolved": "7%"}, "dielectric constant κ": {"bar": "missed, with an error in a change of 37% (45% among films), against a bar of 15% and 90% for predicting no change", "least_change_taken_as_resolved": "57%"}, "Tauc gap": {"bar": "missed, with an error in a change of 23%, against a bar of 9% and 39% for predicting no change", "least_change_taken_as_resolved": "26%"}, "mean bond length": {"bar": "missed, with an error in a change of 2.7% among films, against a bar of 2% and 22% for predicting no change", "least_change_taken_as_resolved": "4%"}, "mean coordination number": {"bar": "missed, with an error in a change of 13% (15% among films), against a bar of 10% and 69% for predicting no change", "least_change_taken_as_resolved": "17%"}}}, "density_g_per_cm3": {"mean": 6.752, "standard_error": 0.042, "cells": 6}, "youngs_modulus_gpa": {"mean": 60.897, "standard_error": 2.292, "cells": 6}, "refractive_index": {"mean": 2.18, "standard_error": 0.009, "cells": 4}, "static_dielectric_constant": {"mean": 21.583, "standard_error": 0.844, "cells": 4}, "tauc_gap_ev": {"mean": 3.564, "standard_error": 0.033, "cells": 4}, "mean_coordination": {"mean": 4.82, "standard_error": 0.028, "cells": 6}, "mean_bond_length_angstrom": {"mean": 2.1, "standard_error": 0.009, "cells": 6}, "formation_energy_ev_per_atom": {"mean": -2.102, "standard_error": 0.004, "cells": 6}, "reuss_lower_bound_on_youngs_modulus_gpa": 56.146, "neighbours": {"Al": {"O": {"number": 4.218, "median_distance_angstrom": 1.774}}, "Bi": {"O": {"number": 5.076, "median_distance_angstrom": 2.278}}, "Nb": {"O": {"number": 5.556, "median_distance_angstrom": 1.981}}, "O": {"Al": {"number": 0.914, "median_distance_angstrom": 1.774}, "Bi": {"number": 1.861, "median_distance_angstrom": 2.278}, "Nb": {"number": 0.278, "median_distance_angstrom": 1.981}}}, "spectrum": {"note": "Near and below the gap it includes the defect states that so fast a quench leaves.", "photon_energy_ev": [2.6, 3.1, 3.6, 4.1, 4.6, 5.1, 5.6, 6.1, 6.6], "epsilon_2": [0.0, 0.0, 0.064, 0.622, 1.905, 3.439, 4.639, 5.435, 5.8]}, "notes_on_the_results": {"remarks": ["HSE06's highest filled and lowest empty levels at Γ, which may be a defect's, lie 3.60, 3.48, 3.40, 3.52 eV apart in the cells. It puts the six levels on each side of the gap 0.77 eV further apart, on average, than r²SCAN does.", "Tauc's line is fitted to the cells' mean r²SCAN spectrum of independent electrons, raised by that much, where α is 30,000 to 200,000 cm⁻¹. α first reaches 10,000 cm⁻¹ at 3.70 eV and 100,000 cm⁻¹ at 4.35 eV.", "The cells' own indices are 2.176, 2.172, 2.165, 2.207, and those cells' mean density is 6.807 g/cm³."]}, "run_times": ["r²SCAN response to a field in our DFT code, 8 runs (98 atoms): 27 to 35 s each on one H100.", "r²SCAN+rVV10 relaxation in our DFT code, 4 runs (98 atoms): 75 to 188 s each on 8 vCPUs (AMD EPYC, Intel Xeon).", "r²SCAN+rVV10 force constants in our DFT code, along moves proposed by the learned potential PET-MAD-S 1.6, 4 runs (98 atoms): 170 to 249 s each on 8 vCPUs (AMD EPYC)."]}